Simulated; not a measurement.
{"formula": "La3N2Cl", "space_group": "P6_3/mmc", "property": "optical response and colour of a metal", "method": {"name": "r²SCAN", "program": "dft", "known_error": "In our tests on 21 metals, its reflectance near 633 nm missed the measured one by 4 percentage points in the median, but by 19 to 28 in copper, TiN and AuAl₂, and in an earlier test by 38 in VN."}, "notes": ["The spectrum is that of independent particles, without local fields or spin–orbit coupling. The free electrons' damping isn't calculated, but taken as 0.1 eV. The transitions between bands are smeared by 0.1 eV, and their lifetimes, which would smooth peaks and dips, are left out.", "A reflectance is a flat surface's at normal incidence, and the colour is that of its mirror reflection in daylight. They and ε are means over polarisations. The film is free-standing and has that mean ε, and the sunlight is AM1.5G. The sphere is far smaller than the wavelength, and a value for a range is a mean over photon energy. The dip is the lowest clear local minimum from 390 to 750 nm, and its place is only rough.", "r²SCAN misplaces the f levels of La, so the transitions from or to them are unreliable.", "The lowest plasmon is taken as the first energy at which ε₁ rises through zero with an ε₂ under 2, or under 5 if that zero is sharp. The strongest peak of energy loss can lie far higher. Over 8 eV ε₁ often grazes zero, so the plasmon can be many eV wide, and another zero could have counted. Its energy hasn't been tested against measurement."], "values": {"unscreened_plasma_energy_of_free_electrons_eV": 3.06, "least_unscreened_plasma_energy_over_polarisations_eV": 0.7, "polarisation_of_plasmon_and_onset": "across c", "lowest_plasmon_eV": 11.47, "interband_onset_eV": null, "reflectance_percent": {"450 nm": 15, "550 nm": 9, "633 nm": 39, "650 nm": 44}, "permittivity_at_633_nm": {"ε1": -1.4, "ε2": 2.5}, "dip_in_reflectance": {"wavelength_nm": 530, "reflectance_percent": 8}, "interband_ε2": {"0.5 eV": 12, "0.75 eV": 19, "1 eV": 20, "1.25 eV": 17, "1.5 eV": 7.7, "2 eV": 2.2, "3 eV": 2.0, "5 eV": 6.3}, "plasmonic_quality_−ε1/ε2_at_633_nm": 0.58, "colour_CIELAB": {"L*": 46, "a*": 37, "b*": 3, "C*": 37}, "sunlight_absorbed_by_an_opaque_piece_percent": 56, "daylight_through_a_10_nm_film_percent": 83, "width_of_hyperbolic_range_eV": 0.41, "absorption_of_a_small_sphere_in_water_um2_per_um3": {"400 to 700 nm": 20, "700 to 1350 nm": 16}, "mean_interband_ε2_from_800_to_2500_nm": 16}, "structure": {"cell": {"a": 3.772, "c": 20.507}, "sites": [["La", "2a", 0, 0, 0], ["La", "4f", "1/3", "2/3", 0.1383], ["N", "4f", "1/3", "2/3", 0.5815], ["Cl", "2b", 0, 0, 0.25]], "relaxed_in": "r²SCAN", "starting_structure": "a guess, made by putting other elements into another crystal's structure, and relaxing or resizing it with learned potentials"}, "ground_state": {"method": "r²SCAN", "program": "dft", "energy_above_hull_meV_per_atom": 0, "magnetic_order": "none"}, "notes_on_the_results": {"notes": ["The free electrons' plasma energy is 3.06 eV (3.7 across c and 0.7 along c). The plasmon is given for light polarised across c, where the crystal conducts best. That polarisation's ε₁ first rises through zero at 2.05 eV, but with an ε₂ of 2.2 that is too damped to count as a plasmon. With such a loss a zero counts only if its width is under a fifth of its energy, and this one's width is 0.60 eV. The lowest zero that is sharp, or has little loss, is the plasmon at 11.47 eV. By axis, the lowest plasmons are: none under 8 eV (a zero at 2.05 eV is too damped) across c and 2.18 eV along c.", "Up to 8 eV, the mean ε₂ of the transitions between bands has local peaks of 20 at 1.0 eV and 6.9 at 4.8 eV. For light polarised across c, the ε₂ of the transitions between bands is already over 1 at 0.3 eV, the lowest energy that is looked at, so no onset is given. A clear window, in which it stays under 1 just above the plasmon, is looked for only where the plasmon lies under 5 eV.", "At 633 nm, by axis, ε is −0.66 + 2.6i across c and −3.0 + 2.2i along c. Depending on the polarisation, it reflects 29% across c and 60% along c, a contrast of 30 points by the unrounded values.", "Between 0.5 and 5 eV, a small sphere of it in water absorbs with its most prominent peak at 1.94 eV, where its cross-section for each volume is 55 μm² per μm³ and ε is −3.3 + 2.3i for the polarisation that absorbs most. The sphere's plasmon needs ε₁ near −3.5 and a small ε₂.", "From 0.3 eV, the lowest energy that is looked at, to 0.71 eV the crystal is hyperbolic: ε₁ is negative for one polarisation and positive for another, and in both larger in size than ε₂. The loss matters least at 0.43 eV, where ε is −79 + 33i across c and 31 + 13i along c. Its upper end is set by the negative ε₁, and just beyond it ε is −17 + 18i across c."]}, "run_times": {"this_property": ["r²SCAN single point with independent-particle optics (12 atoms, 432 k-points, 196 bands, k·p interpolation between the k-points): 7.4 min on 4 vCPUs (Intel Xeon)."]}}